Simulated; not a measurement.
{"formula": "CeRuB2", "space_group": "Pnma", "property": "Bader charges", "method": {"name": "r²SCAN, with Bader's analysis of the density", "program": "our DFT code", "known_error": "In our tests on over 100 crystals, our DFT code's and VASP's mean charges of an element differed by 0.01 e in the median, and by about 0.3 e at most, in perchlorates, where our DFT code's match a calculation with all the electrons."}, "notes": ["A Bader charge is not an oxidation state: in a salt it's usually smaller, and in an alloy it also counts how the atoms share the space.", "Our own script averages the atoms' charges, and gives any maximum of the density on a bond between two like atoms of a non-metal or metalloid to those atoms.", "Electrons between the atoms, as in an electride, count as an atom's unless the density has a maximum there.", "The remaining notes are on the crystal's structure and ground state.", "r²SCAN leaves the 4f electron of trivalent Ce at the Fermi level, which can make an insulator a metal. A partly filled 4f shell has several states in r²SCAN, and a calculation can end in one that is up to 0.1 eV per atom above the lowest."], "values": {"mean_charges_e": {"Ce": 1.42, "Ru": -0.32, "B": -0.55}, "mean_basin_volumes_Å3": {"Ce": 17.2, "Ru": 16.2, "B": 8.9}}, "structure": {"cell": {"a": 5.903, "b": 5.377, "c": 6.452}, "sites": [["Ce", "4c", 0.002, 0.25, 0.1548], ["Ru", "4c", 0.3077, 0.25, 0.8169], ["B", "8d", 0.1222, 0.0897, 0.5388]], "relaxed_in": "r²SCAN", "starting_structure": "a calculated one from the Materials Project"}, "ground_state": {"method": "r²SCAN", "program": "our DFT code", "energy_above_hull_meV_per_atom": 0, "magnetic_order": "none"}, "run_times": {"this_property": ["Our DFT code, r²SCAN single point with Bader charges (16 atoms, 448 k-points): 53 s on 16 vCPUs (AMD EPYC)."]}}